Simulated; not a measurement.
{"formula": "K2NaCuF6", "space_group": "Fm-3m", "property": "magnetic ground state among collinear orders", "method": {"name": "r²SCAN", "program": "dft", "known_error": "On insulators without a U in our tests, it told rightly whether a magnet has a net moment or is an antiferromagnet in 124 of 135, missed measured ordered moments by 0.4 μB on average, and gave an order to 9 of 22 that really have none. Its competing phases and elements may have used one too. Put on one zero, their energies agreed within 0.13 meV per atom in nine of ten, but about one magnetic run in fifty ended in another state."}, "notes": ["The moments are spins alone, and a site's is that within a sphere whose radius is about 0.4 of its atom's shortest bond."], "caution": "Some of these results are doubtful; see the notes after them.", "values": {"magnetic_order": "antiferromagnetic", "kind_of_order_is_decided_in_this_method": true, "net_moment_μB_per_formula_unit": 0.0, "site_moments_μB": {"Cu": [1.22, -1.22], "F": [0.12, -0.12]}, "list_of_orders": [{"order": "the ground state's order (spins opposed in 2/3 of the Cu–Cu pairs at 5.79 Å)", "energy_meV_per_magnetic_atom": -3.1}, {"order": "spins opposed in half of the Cu–Cu pairs at 5.79 Å", "energy_meV_per_magnetic_atom": -2.5}, {"order": "parallel spins", "energy_meV_per_magnetic_atom": 0}, {"order": "no moments", "energy_meV_per_magnetic_atom": 1173}]}, "structure": {"cell": {"a": 8.187}, "sites": [["K", "8c", 0.25, 0.25, 0.25], ["Na", "4a", 0, 0, 0], ["Cu", "4b", 0.5, 0.5, 0.5], ["F", "24e", 0.2695, 0, 0]], "relaxed_in": "r²SCAN", "starting_structure": "a calculated one from the Materials Project"}, "ground_state": {"method": "r²SCAN", "program": "dft", "energy_above_hull_meV_per_atom": 0}, "notes_on_the_results": {"notes": ["By their coarse meshes of k-points, the list's energies can be several meV off.", "Spins are opposed in 2/3 of the Cu–Cu pairs at 5.79 Å and in none at 8.19 Å. The spins form alternating (100) layers, 4.1 Å apart.", "This is the lowest state found from four collinear starts. The list's distances and energies, per Cu, are from rougher runs with fewer k-points, on the structure relaxed from parallel spins. With the full k-points, and relaxed only where that promised a gain, this state lies 3.1 meV per Cu below parallel spins. Relaxing this order promised next to no gain, so its structure is the one to which the parallel start relaxed. In the list, the state at +1173 is a metal.", "Without a U, the gap in r²SCAN of a compound with moments on an open d shell can be several times too narrow."]}}